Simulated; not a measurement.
{"formula": "TiS2", "space_group": "R-3m", "property": "point defect", "of": {"defect": "Nb on Ti's site"}, "method": {"name": "r²SCAN+rVV10 supercell at one k-point, searched from several starting structures in PBEsol, corrected for its size, and set against HSE06's band edges", "program": "VASP 6.6.1, with our DFT code for the band edges and the permittivity, and pydefect 0.10.1 for the correction", "known_error": "Twenty donors' levels were 0.15 eV from measured ones on average, but the seven deeper than 0.1 eV were 0.4 off and the worst 1.4; formation energies were 0.5 eV off for Schottky and Frenkel pairs, nearly all in halides, and a like calculation of neutral oxygen vacancies was 0.8 eV off."}, "notes": ["Charges from +1 to −1 were calculated, in a supercell of 48 atoms whose images lie 10.1 Å apart. There, at one mean-value k-point, away from Γ, VASP relaxed seven defect structures with PBEsol, and then, with r²SCAN+rVV10, the best at each charge that the defect held. A relaxation stops, often at its first step in the second functional, once it is predicted to gain under 4 meV more in the first or 8 meV in the second, and that gain is counted. One that runs out of steps may have up to 50 meV left. The size correction (after Kumagai and Oba) uses a static permittivity of 6 to 130 by axis."], "caution": "Some of these results are doubtful; see the notes after them.", "values": {"host_band_gap_eV": 0.66, "stable_charges": [1, 0], "transition_levels": [{"charges": "+1/0", "above_valence_band_eV": 0.59, "below_conduction_band_eV": 0.06, "kind": "probably a shallow donor"}], "formation_energy_with_fermi_level_at_valence_band_top_eV": {"+1": 0.06, "0": 0.66}, "formation_energy_with_fermi_level_in_mid_gap_eV": 0.39, "growth_for_these_energies": {"favours_the_defect": "most", "chemical_potentials_from_elements_at_0_K_eV": {"Nb": -3.3, "Ti": -4.07}, "in_equilibrium_with": ["solid NbS₃ from the Materials Project", "solid TiNb₄S₈ from the Materials Project"]}, "unpaired_electrons": {"+1": 0, "0": 1}}, "structure": {"cell": {"a": 3.41, "c": 18.91}, "sites": [["Ti", "3a", 0, 0, 0], ["S", "6c", 0, 0, 0.4076]], "relaxed_in": "r²SCAN+rVV10", "starting_structure": "a calculated one from the Materials Project"}, "ground_state": {"method": "r²SCAN+rVV10", "program": "our DFT code", "energy_above_hull_meV_per_atom": 27, "magnetic_order": "none"}, "notes_on_the_results": {"notes": ["Aligned by the mean electrostatic potential, HSE06's valence-band top lies 0.19 eV below r²SCAN+rVV10's, and its conduction-band bottom 0.31 eV above r²SCAN+rVV10's, whose gap is 0.16 eV with the supercell's settings. Unless it is said below, a deep level stays put while those edges move, so its depth changes by that edge's shift.", "At a charge of 0 the electron has a wide orbital made of the band's own states, so that electron's energy is counted from the conduction-band bottom, and moves with it from r²SCAN to HSE06.", "At a charge of +1, it has 6 S at 2.46 Å, where Ti had 6 S at 2.42 Å. At a charge of 0, with one unpaired electron and 51% of the atoms' spin on one Nb and three Ti, it has 6 S at 2.45 to 2.48 Å, where Ti had 6 S at 2.42 Å.", "Where Nb has a partly filled d or f shell, its levels are less sure, since r²SCAN misplaces such a shell. At a charge of −1 the extra electrons spread widely from each of the search's usual starting structures that settled in PBEsol, whose conduction band lies too low. So three distorted starting structures were relaxed again at a k-point where that band lies 0.18 eV higher. None gave a settled structure with those electrons localised in the gap. A DX centre isn't ruled out.", "The level (+1/0) is probably shallow, since nearly all of its depth is the correction for the cell's size. Only the nearest neighbours are listed, so longer bonds may be left out.", "The remaining notes are on the crystal's structure and ground state.", "The crystal's relaxation moved far from the starting structure.", "The crystal lies 27 meV per atom above another structure of this formula, one from the Materials Project in space group P-3m1.", "In r²SCAN+rVV10, a gap as narrow as this crystal's is often half the real one, or less."]}, "run_times": {"this_property": ["Our DFT code, r²SCAN single point, 2 runs (3 atoms): 5 s (196 k-points) and 6 s (722 k-points) on 4 vCPUs (AMD EPYC).", "Our DFT code, r²SCAN single point with band energies, 3 runs (3 atoms, 432 k-points): from 5 s (bands at 8 k-points) to 7 s (bands at 214 k-points) on 4 vCPUs (AMD EPYC), summing to 17 s.", "Our DFT code, HSE06 single point with band energies (3 atoms, 256 k-points, bands at 1 k-point): 15 s on 16 vCPUs (AMD EPYC).", "Our DFT code, HSE06 single point (3 atoms, 256 k-points): 9 s on 16 vCPUs (AMD EPYC).", "Our DFT code, r²SCAN DFPT Γ-point phonons, permittivity and Born charges with their ground state (3 atoms, 722 k-points, 3,136-point k-mesh for the density and further k-points of its own for the field's response): 26 s on 16 vCPUs (AMD EPYC).", "pydefect, finite-size charge corrections, 6 runs: 3 to 4 s each on 4 vCPUs (AMD EPYC), summing to 23 s.", "Its runs, timed or not, include those on the perfect crystal, and any on an element, but not those behind its hull of competing phases."]}}